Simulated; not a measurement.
{"formula": "Cs3CaCr2Br9", "space_group": "P-3m1", "property": "relaxed structure and formation energy", "method": {"name": "r²SCAN+U+rVV10 (U = 1 eV on Cr)", "program": "dft", "known_error": "On oxides and halides with a U in our tests, it missed measured formation enthalpies by 0.03 eV per atom and volumes by 2% on average. Its competing phases and elements may have used any of our builds. Put on one zero, their energies agreed within 0.13 meV per atom in nine of ten, but about one magnetic run in fifty ended in another state."}, "notes": ["A learned potential took the relaxation's first steps, and DFT finished it. No distortion of lower symmetry was looked for, except any that an order of spins or orbitals brings, so the crystal may be unstable against one.", "The hull is built from a list of measured and predicted phases of these elements, in the same method. Most of those were relaxed by a learned potential and then loosely by DFT, which in a few left the potential's cell as it was.", "The energies of the metals with a U, and of O₂, F₂ and Cl₂, each have a shift that is fitted to measured formation enthalpies.", "A label such as Cs1 counts that element's sites, in the structure's order.", "The formation energy is relative to bcc Cs, fcc Ca, Cr's fitted energy and solid Br₂.", "Our list of phases has no other structure of this formula, so none was compared.", "r²SCAN+U+rVV10 can choose the wrong magnetic order, or give one to a crystal that really has none."], "caution": "Some of these results are doubtful; see the notes after them.", "structure": {"cell": {"a": 7.651, "c": 9.385}, "sites": [["Cs", "1a", 0, 0, 0], ["Cs", "2d", "1/3", "2/3", 0.3323], ["Ca", "1b", 0, 0, 0.5], ["Cr", "2d", "1/3", "2/3", 0.8434], ["Br", "3e", 0.5, 0, 0], ["Br", "6i", 0.1726, 0.8274, 0.6769]], "relaxed_in": "r²SCAN+U+rVV10 (U = 1 eV on Cr)", "before_relaxation": {"source": "a calculated one from the Alexandria database", "space_group": "P-3m1", "cell": {"a": 7.772, "c": 9.533}, "sites": [["Cs", "1a", 0, 0, 0], ["Cs", "2d", "1/3", "2/3", 0.3313], ["Ca", "1b", 0, 0, 0.5], ["Cr", "2d", "1/3", "2/3", 0.8435], ["Br", "3e", 0.5, 0, 0], ["Br", "6i", 0.1732, 0.8268, 0.6781]]}}, "values": {"formation_energy_eV_per_atom": -1.693, "energy_above_hull_meV_per_atom": 29, "band_gap_eV": 0.0, "states_at_fermi_level_per_eV_per_atom": 0.08, "unenhanced_sommerfeld_coefficient_mJ_per_K2_per_mol_of_atoms": 0.18, "density_g_per_cm3": 4.4, "volume_Å3_per_atom": 31.72, "magnetic_order": "ferromagnetic", "kind_of_order_is_decided_in_this_method": false, "net_moment_μB_per_formula_unit": 8.0, "dimensions_of_bonding": 3, "is_polar": false, "nearest_neighbours_Å": {"Cr–Br": 2.64, "Ca–Br": 2.83, "Cs–Br": 3.8}, "neighbours": {"Cs1": "12 Br (6 at 3.80 and 6 at 3.83 Å) [CsBr₁₂ cuboctahedron]", "Cs2": "12 Br (3 at 3.82, 6 at 3.83 and 3 at 3.87 Å) [CsBr₁₂ cuboctahedron]", "Ca": "6 Br at 2.83 Å [CaBr₆ octahedron]", "Cr": "6 Br (3 at 2.64 and 3 at 2.65 Å) [CrBr₆ octahedron]", "Br1": "2 Cr at 2.65 Å (180° apart) and 4 Cs (2 at 3.82 and 2 at 3.83 Å)", "Br2": "1 Cr at 2.64 Å, 1 Ca at 2.83 Å and 4 Cs (1 at 3.80, 2 at 3.83 and 1 at 3.87 Å)"}, "lowest_mixture_of_other_formulas": [{"formula": "CsCrBr3", "space_group": "C2/c", "share_of_atoms": 0.667, "formation_energy_eV_per_atom": -1.456, "structure_is_from": "the Materials Project"}, {"formula": "CsCaBr3", "space_group": "Pm-3m", "share_of_atoms": 0.333, "formation_energy_eV_per_atom": -2.254, "structure_is_from": "the Materials Project"}], "energy_above_that_mixture_meV_per_atom": 29}, "notes_on_the_results": {"notes": ["The states at the Fermi level are averaged over about 0.1 eV. Its bands overlap so little that this average may be what gives it most of them, so they and the Sommerfeld coefficient are only rough.", "Through its 6 Br, Ca shares corners with 6 Cr. Through its 6 Br, Cr shares corners with 3 Ca and 3 Cr (Cr–Br–Cr 180°). That count leaves out Cs.", "The magnetic order is undecided, since the lowest states are too close to rank with confidence.", "The Cr ions lie on a symmetry axis and, by a rough count from the net moment, may have their d level partly filled, and no run started from a Jahn–Teller distortion that alternates from ion to ion. So r²SCAN+U+rVV10 could have missed a gap that needs such a distortion, or an order of the orbitals or charges.", "Occupations of the d shells' natural orbitals, out of 1 for each spin, with U = 1 eV on Cr: Cr, majority 0.99 × 3, 0.67 × 2 and minority 0.11 × 2, 0.04 × 3.", "The electrons with a U may settle in several states, and this is the lowest that a search found in this cell.", "It has no gap, as the valence and conduction bands overlap, by at least 0.04 eV.", "The crystal comes out as a metal with its U, which suits insulators: a U favours moments, and an order of charges or orbitals that would open a gap can be missed."]}, "run_times": {"relaxation_and_ground_state": ["The learned potential PET-OMat, first guess at the structure, which DFT may not use (15 atoms): 7 s on 4 vCPUs (AMD EPYC).", "r²SCAN+U+rVV10 single point, 12 runs (15 atoms, 18 k-points, spin-polarised): from 7 s (light settings) to 25 s on 4 vCPUs (AMD EPYC), summing to 3.2 min.", "r²SCAN+U+rVV10 single point, 12 runs (spin-polarised): from 13 s (15 atoms, 72 k-points, light settings) to 1.7 min (60 atoms, 48 k-points, light settings) on 16 vCPUs (Intel Xeon), summing to 6.3 min.", "r²SCAN+U+rVV10 search for the lowest filling of the orbitals, 2 runs (15 atoms, 9 k-points, spin-polarised, light settings): 12 to 95 s each on 4 vCPUs (AMD EPYC).", "r²SCAN+U+rVV10 relaxation (15 atoms, 100 k-points, spin-polarised, 5 steps): 67 s on 16 vCPUs (Intel Xeon).", "r²SCAN+U+rVV10 single point, 2 runs (spin-polarised, light settings): 20 s (30 atoms, 36 k-points) and 32 s (15 atoms, 72 k-points) on 16 vCPUs (Intel Xeon).", "r²SCAN+U+rVV10 single point with band energies, 3 runs (15 atoms, 288 k-points, spin-polarised): from 43 s (bands at 42 k-points) to 50 s (bands at 84 k-points) on 16 vCPUs (Intel Xeon), summing to 2.3 min.", "Together these used 3.2 vCPU-hours."]}}